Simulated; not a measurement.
{"formula": "Mg3CdTe4", "space_group": "P-43m", "property": "barrier to an ion's migration", "of": {"ion": "Mg", "charge": 2, "mechanism": "interstitial", "path": "the easiest"}, "method": {"name": "r²SCAN+rVV10 in a supercell, on paths from nudged elastic bands in the learned potential PET-MAD", "program": "The DFT code, with UPET 0.3.1 and ASE 3.30 for the paths", "known_error": "For insulators' own interstitials we have compared only four barriers with measurements, and plain r²SCAN was 0.2 to 0.4 eV too low for F in three fluorites, and 0.06 for Ag in AgBr."}, "notes": ["The barrier is the least energy, above the lowest form of one isolated interstitial, at which the hops that were found join into an endless path. The energy to make the interstitial, its binding to other defects, and zero-point motion are left out.", "The supercell has 64 atoms and repeats every 12.9 Å, with the crystal's lattice held. The interstitial is made by adding Mg²⁺, against a uniform background charge, so no polaron goes with it.", "The potential's own values, the hops' lengths, the neighbours at the saddle and the size corrections come from structures that the learned potential PET-MAD relaxed and DFT didn't. The potential was trained on r²SCAN, and has no notion of charge.", "Each energy has its own size correction, for the strain between the defect and its periodic copies, which the potential finds in a cell of 256 atoms.", "DFT starts each form from the potential's structure, and can relax it into another, so two forms with one energy in DFT may have become the same.", "The search follows a limited number of forms and hops, and can miss a lower path.", "Fixed settings of the search for hops, unless a run says otherwise: BFGS relaxes the defect's forms to 0.015 eV/Å or for 150 steps, whichever comes first. A band starts with 5 to 9 images between its ends, and has springs of 1 eV/Å² and the improved tangent. FIRE moves it to 0.3 eV/Å or for 25 steps, and then, with its top image climbing and looser limits for the others, to 0.04 eV/Å or for 80 steps. A band that passes a resting place is split there. A top image that hasn't settled is then moved on its own, by BFGS. A hop is given up if its ends relax to other places, if over 0.12 eV/Å is left on its top image, or if an atom jumps over 2.2 Å between images. In a larger cell BFGS relaxes each form and saddle to 0.01 eV/Å or for 110 steps, with a saddle kept from moving along its band. Any band still running 120 minutes into the search is stopped, and so is any relaxation at 180 minutes.", "Fixed settings of DFT's correction of a hop: it takes up to 10 quasi-Newton steps, which start from the potential's force constants and move no atom over 0.2 Å. They end once the next is predicted to change the energy by under 0.02 eV, or 0.06 after the last that is allowed, and that change is added. A saddle whose first forces reach 0.15 eV/Å (rms) is also tested by a step off it, if any step is left.", "The values leave out spin–orbit coupling.", "The remaining notes are on the crystal's structure and ground state.", "The gap in r²SCAN+rVV10 is typically 20 to 30% too narrow, by our tests.", "With spin–orbit coupling a gap in r²SCAN+rVV10 is usually too narrow, so it needn't be nearer the real one than the gap without."], "caution": "Some of these results are doubtful; see the notes after them.", "values": {"barrier_eV": 0.75, "path_crosses_the_crystal": "in all three directions", "hops_calculated_in_DFT": [{"between": "form B and form C", "length_Å": 2.77, "direction": "along ⟨111⟩", "saddle_above_the_lowest_form_eV": 0.75}, {"between": "form C and form C", "atoms_move_by_Å": [2.8, 2.8], "saddle_above_the_lowest_form_eV": 0.88}], "energy_above_the_lowest_form_eV": {"form A": 0.0, "form B": 0.02}, "neighbours_of_the_moving_ion": {"at_the_limiting_saddle": "3 Te at 2.72 Å and 1 Cd at 2.97 Å", "nearest_other_atom_there": "Mg at 3.07 Å", "nearest_Te_there_had_they_not_moved": "2.66 to 2.75 Å"}, "size_correction_in_the_barrier_eV": 0.0, "by_the_learned_potential_alone": {"barrier_eV": 0.86, "energies_along_the_limiting_hop_without_size_correction_eV": [0.11, 0.29, 0.67, 0.86, 0.78, 0.59, 0.45], "limiting_hop_bows_by_Å": 0.0}}, "structure": {"cell": {"a": 6.458}, "sites": [["Mg", "3c", 0, 0.5, 0.5], ["Cd", "1a", 0, 0, 0], ["Te", "4e", 0.253, 0.253, 0.253]], "relaxed_in": "r²SCAN+rVV10", "starting_structure": "an ordered model of a disordered alloy, made by putting other elements into a structure from the Materials Project or the Crystallography Open Database and relaxing it with the learned potential PET-OMat"}, "ground_state": {"method": "r²SCAN+rVV10", "program": "dft", "energy_above_hull_meV_per_atom": 2, "magnetic_order": "none"}, "notes_on_the_results": {"notes": ["As the potential relaxes it, without DFT, the interstitial can rest in several forms. Form A is at (0.50, 0.50, 0.50), with 4 Te at 2.78 Å and 6 Mg at 3.37 Å. Form B, which is 0.11 eV higher, is at (0.00, 0.00, 0.50), with 4 Te at 2.77 Å and 2 Cd at 3.42 Å. Form C, which is 0.45 eV higher, is at (0.25, 0.25, 0.75), with 1 Cd at 3.06 Å and 6 Te at 3.10 Å.", "For the lowest interstitial, the limiting saddle, the other form and the other saddle, DFT's energy is that of a structure which the potential relaxed and DFT didn't, since DFT's forces on it were already small.", "On the potential's interstitial and saddle, r²SCAN+rVV10 found forces of 0.03 eV/Å (rms), so small that the energy to be gained by relaxing was only estimated.", "In the supercell the potential has 0.86 eV for the saddle that limits its own easiest path, and on the same structures, with no atom moved, a second potential, PET-OMat, has 0.72 eV."]}, "run_times": {"this_property": ["The learned potential PET-MAD, relaxations and nudged elastic bands for an interstitial's hops (65 atoms, at least 4 paths, minima and saddles relaxed again with 257 atoms): 2.2 min on 16 vCPUs (AMD EPYC).", "The learned potential PET-MAD, finite-difference Hessian to precondition DFT's steps, 4 runs (65 atoms): 57 to 62 s each on 4 vCPUs (AMD EPYC), summing to 4.0 min.", "r²SCAN+rVV10 single point, 4 runs (65 atoms, 1 k-point, charged cell): 14 to 19 s each on 16 vCPUs (AMD EPYC), summing to 70 s.", "Together these used 71 vCPU-minutes."]}}